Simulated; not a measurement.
{"formula": "Mg2Ir5GeB2", "space_group": "P4/mbm", "property": "Seebeck coefficient against doping and temperature", "of": {"carriers": "electrons"}, "method": {"name": "Boltzmann equation at a constant relaxation time, on HSE06's bands with spin–orbit coupling, as our own script fitted them to its levels and r²SCAN's", "program": "The DFT code and BoltzTraP2 26.3.1", "known_error": "In our tests on five undoped semimetals at 300 K, it had the wrong sign in two, and missed the measured coefficients by 8 to 79 μV/K, while it gave another, Fe₂VAl, a false gap of about 1 eV. In later tests with the DFT code on ScAs and WSi₂, whose bands overlap by over 1 eV, it had the right signs, and missed their small coefficients by up to 7 μV/K. Our only test on a doped crystal whose bands overlap by over 0.1 eV in r²SCAN was Cu₃SbSe₄, which is really a semiconductor, and there it missed measured coefficients by up to 370 μV/K."}, "notes": ["Each mass is that of one parabolic band with as many electrons and the same conductivity or Seebeck coefficient. Those are of the electrons alone, and count the undoped crystal's own among them. The Seebeck mass is null where no such band was found.", "The values without an axis are for grains of all orientations side by side.", "While one sign of carrier conducts, the coefficient depends on how the relaxation time changes with energy, and not on its length. The second set of values has scattering in proportion to the density of states, which in doped crystals missed measurements by more, nearly always falling short, and sometimes had the wrong sign. Among undoped semimetals it had the measured sign in CoSi, NbP, NbAs, TaAs and ScAs, but on r²SCAN's bands not in Fe₂VAl.", "Doping only moves the Fermi level in the static crystal's bands, which is crude at 10²¹ per cm³. Phonon drag and polarons are left out, and whether the crystal can be so doped or so heated isn't calculated."], "caution": "Some of these results are doubtful; see the notes after them.", "values": {"seebeck_coefficient_microvolt_per_K": null}, "structure": {"cell": {"a": 9.407, "c": 2.92}, "sites": [["Mg", "4g", 0.175, 0.675, 0], ["Ir", "2c", 0, 0.5, 0.5], ["Ir", "8j", 0.0727, 0.213, 0.5], ["Ge", "2a", 0, 0, 0], ["B", "4g", 0.375, 0.875, 0]], "relaxed_in": "r²SCAN", "starting_structure": "a calculated one from the Materials Project"}, "ground_state": {"method": "r²SCAN", "program": "dft", "energy_above_hull_meV_per_atom": 0, "magnetic_order": "none"}, "notes_on_the_results": {"notes": ["The fit to HSE06's levels misses by more than our check allows. So the figures are only a guide, and aren't counted as this crystal's values.", "The bands are r²SCAN's, corrected by a fit to HSE06's own levels at 63 k-points. Near the edges the fit misses a point that is left out of it by about 31 meV, on average.", "The bands have an overlap of 2.52 eV, against an overlap of 1.80 eV in r²SCAN with spin–orbit coupling. A narrow gap or an overlap can change much with the method, and these results with it.", "Within 0.3 eV of their bottom, the conduction bands have minima at a point near k = (0.5, 0.5, 0.13) (2 valleys). Here k is in the reciprocal axes of the conventional cell. Near the valence band's top the fit misses one of HSE06's own levels by 27 meV. Valleys with a barrier of under 15 meV between them count as one.", "BoltzTraP2 interpolated the bands from 656 k-points that symmetry leaves distinct, and misses further points in and around the overlap by about 6 meV.", "If the real crystal has a gap, even HSE06 may leave it too narrow or closed, since the structure was relaxed without one, which can move the bonds that set it.", "The undoped crystal's own electrons and holes change the coefficient by 10 μV/K or more up to 10²¹ per cm³ at 300 K, up to 10²¹ at 600 K and up to 10²¹ at 900 K, and the second set's often at heavier doping and lower temperature too. Those values, of which some even have their sign reversed, hang on the overlap, and on giving electrons and holes the same relaxation time.", "The undoped values hang on the overlap, and the coefficient above all on the assumption that electrons and holes have the same relaxation time.", "No doping that was calculated gives the coefficient the carriers' own sign, so they have no power factor."]}, "run_times": {"this_property": ["r²SCAN+SOC single point with band energies, 18 runs (20 atoms, 224 k-points): from 28 s (bands at 9 k-points) to 61 s (bands at 52 k-points) on 16 vCPUs (AMD EPYC), summing to 15 min.", "Gaussian-process model of a hybrid's correction to the bands, 5 runs: 1 to 2 s each on 4 vCPUs (AMD EPYC), summing to 9 s.", "HSE06+SOC single point with band energies, 9 runs (20 atoms, 20 k-points, bands at 6 k-points, light settings): 68 to 94 s each on 32 vCPUs, summing to 12 min.", "BoltzTraP2, band interpolation and Boltzmann transport (20 atoms, 32 bands, 656 irreducible k-points): 18 s on 4 vCPUs (AMD EPYC).", "BoltzTraP2, band interpolation and search for valleys (20 atoms, 32 bands, 656 irreducible k-points): 7 s on 4 vCPUs (AMD EPYC).", "Together these used 10 vCPU-hours."]}}